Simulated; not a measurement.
{"formula": "Sc5GaSi2", "space_group": "I4/mcm", "property": "magnetic ordering temperature, exchange couplings and magnons", "method": {"name": "r²SCAN linear response, with a classical Monte Carlo", "program": "The DFT code and UppASD 6.0.2"}, "notes": ["The spins are turned slightly, with all the electrons free to relax, and the energy is mapped on E = −Σ J e·e over pairs of unit vectors, so a positive J favours parallel spins.", "The model leaves out anisotropy, which can hold a collinear order against a small gain.", "The Curie–Weiss temperature is much rougher than an ordering temperature, and can have the wrong sign where couplings compete.", "A coupling's neighbours are the number of such pairs that an atom of its first site has, on average.", "An element's sites are numbered as they come in the structure."], "caution": "Some of these results are doubtful; see the notes after them.", "structure": {"cell": {"a": 7.091, "c": 12.735}, "sites": [["Sc", "4c", 0, 0, 0], ["Sc", "16l", 0.1685, 0.6685, 0.1437], ["Ga", "4a", 0, 0, 0.25], ["Si", "8h", 0.3727, 0.8727, 0]], "relaxed_in": "r²SCAN", "starting_structure": "a calculated one from the Alexandria database"}, "values": {"curie_temperature_K": null, "mean_field_temperature_K": null, "curie_weiss_temperature_K": 2.8, "model_keeps_the_order": false, "magnon_bandwidth_meV": null, "mean_spins_with_what_they_induce_μB": {"Sc2": 0.07, "Ga": 0.04}, "chief_couplings": [{"pair": "Sc2–Ga", "distance_Å": 2.96, "neighbours": 2, "J_meV": -0.03}, {"pair": "Sc2–Ga", "distance_Å": 5.07, "neighbours": 2, "J_meV": 0.08}, {"pair": "Sc2–Sc2", "distance_Å": 3.16, "neighbours": 1, "J_meV": -0.01}, {"pair": "Sc2–Sc2", "distance_Å": 3.38, "neighbours": 1, "J_meV": 0.22}, {"pair": "Sc2–Sc2", "distance_Å": 3.61, "neighbours": 2, "J_meV": 0.13}, {"pair": "Sc2–Sc2", "distance_Å": 3.66, "neighbours": 1, "J_meV": -0.07}, {"pair": "Sc2–Sc2", "distance_Å": 3.73, "neighbours": 4, "J_meV": 0.01}, {"pair": "Sc2–Sc2", "distance_Å": 5.7, "neighbours": 2, "J_meV": -0.05}, {"pair": "Sc2–Sc2", "distance_Å": 5.7, "neighbours": 2, "J_meV": -0.01}]}, "ground_state": {"method": "r²SCAN", "program": "dft", "energy_above_hull_meV_per_atom": 29, "magnetic_order": "ferromagnetic", "kind_of_order_is_decided_in_this_method": false}, "notes_on_the_results": {"notes": ["No d or f shell in it has a moment of over 0.25 μB, so the model takes the atoms with the largest moments for its spins. Such moments needn't act as rigid spins, so its temperatures may be far off.", "In this calculation it is a metal.", "All of one atom's couplings add up to: Sc2 +0.72, Ga +1.13 meV. The model fades them out between 12 and 24 Å, and each sum is of the faded ones, though the chief couplings are given whole. Couplings that aren't listed change these sums markedly.", "Cooled in UppASD, the model ends in a spiral or canted state, 0.06 meV per spin below this order. That gain is 12.7% of the cooled state's energy. In that state the Sc2–Ga pairs at 5.07 Å that are parallel in this order have a mean cosine of +0.42, and the Sc2–Sc2 pairs at 5.70 Å that are parallel in this order have a mean cosine of −0.64.", "In a classical Monte Carlo (UppASD) the cooled state orders at 2.7 K, against 3.8 K in mean field. Since that state isn't the collinear order that was calculated, neither of its temperatures is given as a value. Couplings from small turns may not hold so far from the calculated order, so they suggest only that turning some spins would lower it. Moments this small change their size as they turn, which the model leaves out, so the temperatures may be wrong by a factor of two or more.", "The response is on a k-mesh of 343 points, with a smearing of 0.1 eV.", "A metal's distant couplings converge slowly. In our test on 142 metals of up to 16 atoms, by the force theorem, a k-mesh 1.5 times as fine, with the couplings faded out by 36 Å, changed the mean-field temperature by a median 1%. It changed those stiffnesses and magnon speeds that we would give as values by a median 3%, and one in ten by over 14%, and it reversed the order's stability against small turns in 9 of the metals.", "The remaining notes are on the crystal's structure and ground state.", "The magnetic order is undecided, since a rougher run with opposed spins, which are slight within the atomic spheres, ended near or below parallel spins and wasn't followed up. DFT often gives a metal weak moments that the real one lacks, so this one's may not be real."]}, "run_times": {"this_property": ["r²SCAN single point (16 atoms, 75 k-points, spin-polarised, light settings): 22 s on 4 vCPUs (Intel Xeon).", "r²SCAN single point with exchange couplings (16 atoms, 7×7×7 k-mesh, spin-polarised): 57 min on 16 vCPUs (Intel Xeon).", "UppASD, classical Heisenberg Monte Carlo temperature scan with the model's ground state (10 spins and 9,042 couplings per cell, supercells of some thousands of spins): 4.9 min on 4 vCPUs (Intel Xeon).", "Together these used 15 vCPU-hours."]}}